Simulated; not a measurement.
{"formula": "Mg3MnTa2N6", "space_group": "C2/m", "property": "orbital make-up of the electronic states", "method": {"name": "r²SCAN, with Löwdin's projections of the states", "program": "our DFT code", "known_error": "In our tests on 61 crystals, our DFT code and VASP agreed within 0.05 eV on a centre and 1 point on a share nine times in ten, but another choice of orbitals often changes a share by 10 to 60% of itself, and typically moves a centre by 0.1 eV, or by 0.3 for an early metal's d and 0.7 for a metal's p."}, "notes": ["Our DFT code projects the states on free atoms' orbitals, made orthogonal by Löwdin's method, and our own script averages over energy, so counts and shares are approximate.", "A shell's centre is the mean energy of the middle 80% of its filled states, over all its element's atoms, and its marks are the means around their 10% and 90% points. Its count includes its share of the bonds, so a formally empty shell has one too.", "What a shell has below the lowest energy that is counted, as in the 2s bands of N, O and F, is left out, so its count can be short.", "Energies are from the Fermi level, and states are counted down to −12 eV. A shell may have gaps between its marks, so its centre is a mean and needn't be a level. Weight in a distant band can pull a mark far out, and the centre too.", "Densities of states are of both spins, and are converged to about 5%, except beside narrow peaks and in dips. Those at the Fermi level are averaged over about 0.1 eV, so beside a steep edge they take in its tail.", "The rest of the states lies in shells that aren't named, such as most elements' outer s, or in no orbital, as between the atoms. Most metals' empty p shells aren't projected on, so their neighbours' counts and shares take in part of that weight.", "These states are calculated without spin–orbit coupling, which would split Ta 5d.", "The remaining notes are on the crystal's structure and ground state.", "r²SCAN can give a metal moments that are too large, or that the real one lacks, and can choose the wrong order."], "caution": "The crystal's structure or ground state is in some doubt; see the notes after the results.", "values": {"filled_shells": {"Mn 3d": {"electrons_per_atom": 5.3, "centre_eV": -2.86, "lower_mark_eV": -5.3, "upper_mark_eV": -0.2}, "Ta 5d": {"electrons_per_atom": 2.7, "centre_eV": -5.3, "lower_mark_eV": -7.1, "upper_mark_eV": -2.8}, "N 2p": {"electrons_per_atom": 4.5, "centre_eV": -4.25, "lower_mark_eV": -6.6, "upper_mark_eV": -2.1}}, "states_at_the_fermi_level_per_eV_per_atom": 0.098, "mean_states_per_eV_per_atom_in_ranges_from_the_fermi_level": {"−1.5 to 0 eV": 0.11, "−0.3 to 0 eV": 0.44, "0 to 0.3 eV": 0.038, "0 to 1.5 eV": 0.18}, "shares_at_the_fermi_level_percent": {"Mn 3d": 38, "N 2p": 38, "Ta 5d": 18, "the rest": 6}, "states_at_the_fermi_level_per_eV_per_atom_of_its_element": {"Mn 3d": 0.45, "Ta 5d": 0.11, "N 2p": 0.074}}, "structure": {"cell": {"a": 13.575, "b": 3.082, "c": 6.204, "beta": 103.25}, "sites": [["Mg", "2a", 0, 0, 0], ["Mg", "4i", 0.3367, 0, 0.6673], ["Mn", "2c", 0, 0, 0.5], ["Ta", "4i", 0.3432, 0, 0.1752], ["N", "4i", 0.1709, 0, 0.6029], ["N", "4i", 0.1695, 0, 0.0685], ["N", "4i", 0.5078, 0, 0.7578]], "relaxed_in": "r²SCAN", "starting_structure": "a calculated one from the Alexandria database"}, "ground_state": {"method": "r²SCAN", "program": "our DFT code", "energy_above_hull_meV_per_atom": 45, "magnetic_order": "antiferromagnetic"}, "notes_on_the_results": {"notes": ["Within 1.5 eV of the Fermi level the density of states, per eV and atom and averaged over about 0.1 eV, is highest (0.52) at −0.20 eV. It stays above half of that from −0.38 to −0.08 eV. Unaveraged, it is under 0.002, as in a gap or a very light band, from about −1.52 to −0.47 eV.", "The remaining notes are on the crystal's structure and ground state.", "In its magnetic order, a distortion shifts atoms by up to 0.03 Å, which is averaged out in the structure that is given.", "The ground state's bands, in r²SCAN, touch or overlap only slightly, and that functional can close a real gap."]}, "run_times": {"this_property": ["Our DFT code, r²SCAN single point with density of states (24 atoms, 252 k-points, 1,430-point k-mesh for the density of states, spin-polarised): 5.2 min on 16 vCPUs (AMD EPYC)."]}}